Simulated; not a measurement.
{"formula": "MgCdO2", "space_group": "I-42d", "property": "electric field gradients and quadrupole couplings", "method": {"name": "r²SCAN", "program": "dft", "known_error": "In our tests on 74 crystals, 83 quadrupole couplings of various elements lay typically 10% from the measured ones, and within 25% four times in five, though small ones can be far off."}, "notes": ["The gradients are for atoms at rest. Vzz is the tensor's principal value of largest size. A coupling is the size of eQVzz/h, for the isotope's tabulated quadrupole moment Q (Stone, IAEA, INDC(NDS)-0833, 2021).", "The remaining notes are on the crystal's structure and ground state.", "The gap of an oxide of Zn, Cd, In or tetravalent Sn in r²SCAN is often half the real one."], "caution": "The crystal's structure or ground state is in some doubt; see the notes after the results.", "structure": {"cell": {"a": 4.856, "c": 9.39}, "sites": [["Mg", "4a", 0, 0, 0], ["Cd", "4b", 0, 0, 0.5], ["O", "8d", 0.2089, 0.25, 0.125]], "relaxed_in": "r²SCAN", "starting_structure": "a calculated one from the Alexandria database"}, "values": {"sites": {"Mg": {"Vzz_1e21_V_per_m2": -0.32, "asymmetry": 0.0, "Vzz_axis": "along c", "isotope": "25Mg", "quadrupole_coupling_size_MHz": 1.53, "highest_NQR_line_MHz": 0.459}, "Cd": {"Vzz_1e21_V_per_m2": 4.2, "asymmetry": 0.0}, "O": {"Vzz_1e21_V_per_m2": -3.77, "asymmetry": 0.38, "isotope": "17O", "quadrupole_coupling_size_MHz": 2.33, "highest_NQR_line_MHz": 0.682}}}, "ground_state": {"method": "r²SCAN", "program": "dft", "energy_above_hull_meV_per_atom": 111, "magnetic_order": "none"}, "notes_on_the_results": {"notes": ["The remaining notes are on the crystal's structure and ground state.", "Another structure of this formula, one from OQMD in space group R-3m, lies 53 meV per atom below the crystal."]}, "run_times": {"this_property": ["r²SCAN single point with electric field gradients (8 atoms, 400 k-points): 9 s on 4 vCPUs (AMD EPYC)."]}}